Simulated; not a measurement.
{"formula": "Y6BiAs2S3", "space_group": "C2/m", "property": "optical response and colour of a metal", "method": {"name": "r²SCAN", "program": "dft", "known_error": "In our tests on 21 metals, its reflectance near 633 nm missed the measured one by 4 percentage points in the median, but by 19 to 28 in copper, TiN and AuAl₂, and in an earlier test by 38 in VN."}, "notes": ["The spectrum is that of independent particles, without local fields or spin–orbit coupling. The free electrons' damping isn't calculated, but taken as 0.1 eV. The transitions between bands are smeared by 0.1 eV, and their lifetimes, which would smooth peaks and dips, are left out.", "A reflectance is a flat surface's at normal incidence, and the colour is that of its mirror reflection in daylight. They and ε are means over polarisations. The film is free-standing and has that mean ε, and the sunlight is AM1.5G. The sphere is far smaller than the wavelength, and a value for a range is a mean over photon energy. The dip is the lowest clear local minimum from 390 to 750 nm, and its place is only rough.", "The lowest plasmon is taken as the first energy at which ε₁ rises through zero with an ε₂ under 2, or under 5 if that zero is sharp. The strongest peak of energy loss can lie far higher. Over 8 eV ε₁ often grazes zero, so the plasmon can be many eV wide, and another zero could have counted. Its energy hasn't been tested against measurement."], "structure": {"cell": {"a": 17.74, "b": 4.081, "c": 8.166, "beta": 102.81}, "sites": [["Y", "4i", 0.1674, 0, 0.5825], ["Y", "4i", 0.1746, 0, 0.0912], ["Y", "4i", 0.499, 0, 0.7268], ["Bi", "2a", 0, 0, 0], ["As", "4i", 0.3326, 0, 0.6656], ["S", "2c", 0, 0, 0.5], ["S", "4i", 0.3348, 0, 0.1676]], "relaxed_in": "r²SCAN", "starting_structure": "a calculated one from the Alexandria database"}, "values": {"unscreened_plasma_energy_of_free_electrons_eV": 3.67, "least_unscreened_plasma_energy_over_polarisations_eV": 3.06, "polarisation_of_plasmon_and_onset": "in the direction in which the crystal conducts best", "lowest_plasmon_eV": 16.63, "interband_onset_eV": null, "reflectance_percent": {"450 nm": 29, "550 nm": 24, "633 nm": 20, "650 nm": 20}, "permittivity_at_633_nm": {"ε1": 4.1, "ε2": 4.0}, "dip_in_reflectance": {"wavelength_nm": 710, "reflectance_percent": 18}, "interband_ε2": {"0.5 eV": 47, "0.75 eV": 11, "1 eV": 5.5, "1.25 eV": 3.3, "1.5 eV": 2.6, "2 eV": 3.9, "3 eV": 7.2, "5 eV": 7.4}, "colour_CIELAB": {"L*": 56, "a*": -2, "b*": -8, "C*": 9}, "sunlight_absorbed_by_an_opaque_piece_percent": 57, "daylight_through_a_10_nm_film_percent": 61, "width_of_hyperbolic_range_eV": 0.0, "absorption_of_a_small_sphere_in_water_um2_per_um3": {"400 to 700 nm": 12, "700 to 1350 nm": 20}, "mean_interband_ε2_from_800_to_2500_nm": 9.7}, "ground_state": {"method": "r²SCAN", "program": "dft", "energy_above_hull_meV_per_atom": 50, "magnetic_order": "none"}, "notes_on_the_results": {"notes": ["The free electrons' plasma energy is 3.67 eV (4.3 at 3° from a, 3.6 along b and 3.1 nearly perpendicular to the ab plane). The plasmon is given for light polarised in the direction in which the crystal conducts best. That polarisation's ε₁ first rises through zero at 1.56 eV, but with an ε₂ of 3.0 that is too damped to count as a plasmon. With such a loss a zero counts only if its width is under a fifth of its energy, and this one's width is 0.53 eV. The lowest zero that is sharp, or has little loss, is the plasmon at 16.63 eV.", "Up to 8 eV, the mean ε₂ of the transitions between bands has a local peak of 8.2 at 5.4 eV. For light polarised in the direction in which the crystal conducts best, the ε₂ of the transitions between bands is already over 1 at 0.3 eV, the lowest energy that is looked at, so no onset is given. A clear window, in which it stays under 1 just above the plasmon, is looked for only where the plasmon lies under 5 eV.", "At 633 nm, depending on the polarisation, the reflectance runs from 17 to 27%, a contrast of 10 points.", "Between 0.5 and 5 eV, a small sphere of it in water absorbs with its most prominent peak at 1.37 eV, where its cross-section for each volume is 46 μm² per μm³ and ε is −3.1 + 2.5i for the polarisation that absorbs most. The sphere's plasmon needs ε₁ near −3.5 and a small ε₂.", "From 6.47 eV to 7.14 eV, ε₁ is negative for one polarisation and positive for another, and that is the widest of several such stretches. But to count as hyperbolic it has to be larger in size than ε₂ in both, and no such range is 0.05 eV wide. Within that stretch it comes nearest at 6.94 eV, where ε is −1.1 + 7.1i along b and 1.2 + 7.4i at 37° from c."]}, "run_times": {"this_property": ["r²SCAN single point with independent-particle optics (12 atoms, 240 k-points, 120-point k-mesh for the optics, 177 bands, k·p interpolation between the k-points): 50 s on 16 vCPUs (AMD EPYC)."]}}